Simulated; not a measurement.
{"formula": "Mg4Sb2O9", "space_group": "P-3c1", "property": "dielectric response", "method": {"name": "r²SCAN perturbation theory, at 0 K", "program": "dft", "known_error": "In our tests against measurements, in r²SCAN, electronic permittivities of main-group and closed-shell compounds were typically 4% too high (65 crystals), and static ones under 20 were 4% off (85, mostly measured at room temperature)."}, "notes": ["The indices and the reflectance, at normal incidence, hold well below the gap and above the vibrations, and the polarisability is by Clausius and Mossotti's relation. A single permittivity is a mean over directions, and the single index and the reflectance follow from the mean electronic permittivity. The principal indices are listed lowest first, and the birefringence is their spread.", "Tensors have x along a and y in the plane of a and b, and a Born tensor is that of the atom at its site's listed position, with a row for each direction of the field. An element's sites are numbered in the structure's order.", "The listed frequencies are harmonic, at Γ and transverse, with each degenerate set given once. Stability away from Γ wasn't calculated.", "The values leave out spin–orbit coupling.", "The remaining notes are on the crystal's structure and ground state.", "The gap in r²SCAN is typically 20 to 30% too narrow, by our tests."], "values": {"static_permittivity": 9.24, "electronic_permittivity": 3.38, "ionic_permittivity": 5.86, "refractive_index": 1.84, "principal_refractive_indices": [1.835, 1.84, 1.84], "birefringence": 0.006, "reflectance_below_the_gap": 0.087, "electronic_polarisability_Å3_per_formula_unit": 17.1, "static_permittivity_tensor": [[8.32, 0, 0], [0, 8.32, 0], [0, 0, 11.1]], "electronic_permittivity_tensor": [[3.39, 0, 0], [0, 3.39, 0], [0, 0, 3.37]], "born_charges_e": [{"site": "Mg1", "mean": 2.3, "tensor": [[2.21, 0.03, 0], [-0.03, 2.21, 0], [0, 0, 2.48]]}, {"site": "Mg2", "mean": 2.05, "tensor": [[2.23, -0.03, 0], [0.03, 2.23, 0], [0, 0, 1.7]]}, {"site": "Sb", "mean": 4.21, "tensor": [[4.03, 0.04, 0], [-0.04, 4.03, 0], [0, 0, 4.57]]}, {"site": "O1", "mean": -1.87, "tensor": [[-2.1, 0, 0], [0, -1.47, 0.11], [0, 0.19, -2.03]]}, {"site": "O2", "mean": -1.92, "tensor": [[-1.71, 0.17, 0.2], [0.15, -2.15, -0.26], [0.28, -0.32, -1.9]]}], "infrared_active_frequencies_cm-1": [99, 207, 247, 266, 306, 326, 333, 352, 369, 376, 391, 399, 438, 443, 465, 494, 567, 602, 645, 652, 686], "permittivity_that_each_adds": [0.02, 0.05, 0.01, 0.03, 1.84, 0.0, 0.78, 0.14, 0.01, 0.14, 0.32, 0.37, 0.4, 0.46, 0.17, 0.61, 0.01, 0.15, 0.21, 0.11, 0.03], "other_optical_frequencies_cm-1": [94, 138, 152, 206, 230, 238, 247, 279, 284, 288, 304, 324, 328, 347, 350, 366, 372, 391, 406, 410, 414, 420, 426, 434, 493, 505, 505, 526, 570, 646, 647, 661, 680, 684, 731, 736, 737], "highest_polar_longitudinal_frequency_cm-1": 752}, "structure": {"cell": {"a": 5.169, "c": 13.962}, "sites": [["Mg", "4d", "1/3", "2/3", 0.0175], ["Mg", "4d", "1/3", "2/3", 0.3131], ["Sb", "4c", 0, 0, 0.1441], ["O", "6f", 0.2864, 0, 0.25], ["O", "12g", 0.0288, 0.3525, 0.9144]], "relaxed_in": "r²SCAN", "starting_structure": "a calculated one from the Alexandria database"}, "ground_state": {"method": "r²SCAN", "program": "dft", "energy_above_hull_meV_per_atom": 0, "magnetic_order": "none"}, "notes_on_the_results": {"notes": ["Of the 5.86 that the ions add to the mean permittivity, 1.84 comes from the vibration at 306 cm⁻¹ (kinetic energy 76% O and 20% Mg), 0.78 from that at 333 cm⁻¹ (66% O and 34% Mg) and 0.61 from that at 494 cm⁻¹ (89% O). The polar vibrations' mean frequency, weighted by what each adds and taken over inverse squares, is 368 cm⁻¹. That leaves out those under 266 cm⁻¹, which together add only 0.07.", "The lowest optical vibration's kinetic energy is 57% Sb, 27% O and 16% Mg, and the highest one's 88% O.", "The structure's symmetry forbids piezoelectricity."]}, "run_times": {"this_property": ["r²SCAN DFPT Γ-point phonons, permittivity and Born charges with their ground state (30 atoms, 36 k-points, further k-points of its own for the field's response): 64 s on 16 vCPUs (AMD EPYC)."]}}